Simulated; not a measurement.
{"subject": "a clean grain boundary", "material": "W (bcc)", "boundary": "Σ55 (756)[11-2] symmetric tilt boundary", "method": "Plane-wave PAW DFT in our DFT code, at 0 K, without vibrations or spin–orbit coupling. The cell is a periodic bicrystal of 84 atoms, with two equivalent boundaries about 13 Å apart. r²SCAN relaxed its atoms (to 0.01 eV/Å, from a shaken start in place of the program's test for saddles) and its third vector, with the other two held at r²SCAN's bulk lattice. The boundary's energy is the bicrystal's excess over the perfect crystal, on the same k-points in the plane. The work of separation is the energy to part one boundary into two faces in the same repeat, so it has no plastic work and no larger reconstruction. The faces are as the cut leaves them, and may keep part of the boundary. r²SCAN relaxed the faces on a coarser mesh, and their energy is on the bicrystal's. The values in PBEsol and RPBE are single points on r²SCAN's structures, scaled evenly to each method's own bulk volume. The bicrystal's mesh has 66 k-points, a Gaussian smearing of 0.15 eV is extrapolated to none, and the smooth cutoff's middle is 450 eV in r²SCAN, 450 eV in PBEsol and 450 eV in RPBE. The search for lower electronic states was on for these energies.", "search": "Potentials only proposed the structures. 1,361 trials, many with annealing, varied the grains' slide and the boundary's number of atoms, in repeats of up to 2 coincidence cells. Most ran on the learned potential NEP89, and the learned potential PET-MAD ranked the best. The first two searches, which were independent, ended on the same energy. r²SCAN relaxed 3 candidates, and this is the lowest that ended soundly, or the simplest within 0.003 J/m² plus 0.7% of it. The cut is the weakest that the potential found among 68 flat and wavy ones, with the two weakest compared in r²SCAN.", "lab_check": "This sort missed its lab check, of clean boundaries in metals. The median of three of our higher-energy boundaries stood for a polycrystal. The energies were measured hot, and ours are at 0 K. Works of separation are unchecked.", "our_tests": "These are of samples from all our crystals. Of 62 boundaries searched again, about three times as long and from other seeds, 4 fell by 3 to 5% in energy and no other by over 1%. In 30, grains 1.7 times as thick changed the energy by 1.3% on average (at most 6.5%), and the excess volume by 0.03 Å (10% of its mean). Relaxing 13 again, with no symmetry and the program's own tolerances and test for saddles, left 12 within 0.5%, while one grain of the other transformed. On six, VASP's r²SCAN was within 3% of our DFT code's in the work of separation, and in the energy within 4%, or 0.003 J/m² for a twin of 0.02.", "geometry": {"relation": "The upper grain is the lower one turned by 180° about the boundary's normal.", "disorientation_deg": 57.6, "lower_grain's_directions": {"x": "[11-2]", "y": "[-8 10 1]"}, "r²SCAN_lattice_constants_A": [3.169, 3.169, 3.169], "in_series": ["symmetric tilt about [11-2], at 164.5° (the tilt angle, which is 0° on (1-10))"]}, "boundary_energy_J_m2": {"r²SCAN": 2.746, "PBEsol": 2.616, "RPBE": 2.435}, "work_of_separation_J_m2": {"r²SCAN": 5.07, "PBEsol": 5.3, "RPBE": 4.41}, "agreement": "The methods agree on the sign of the boundary's energy, and span 11% of r²SCAN's value. The methods agree on the sign of the work of separation, and span 18% of r²SCAN's value.", "r²SCAN_plain_faces": {"about": "r²SCAN relaxed the perfect crystal's slab, 14 Å thick or more and in its smallest repeat, at the flat cut on this plane that the potential found weakest. Where the grains' planes differ, it's the mean of their two slabs. The work to those faces is the work of that cleaving less the boundary's energy.", "work_of_cleaving_the_perfect_crystal_J_m2": 7.85, "work_of_separation_to_those_faces_J_m2": 5.11}, "r²SCAN_form": {"about": "A bond joins atoms within 3.83 Å. An atom is disturbed if its nearest shells, of twelve or more atoms, lie, as a root mean square, over a tenth of the shortest bond from their places in either grain. A hole's radius is the distance from its middle to the nearest nucleus. Counts are for one boundary.", "excess_volume_A3_per_A2": 0.31, "repeat_in_coincidence_cells": 1, "repeat's_area_A2": 52.7, "the_boundary's_plane_is": "no mirror or glide plane", "disturbed_atoms_per_nm2": 30.4, "net_bonds_missing_per_nm2": 11.4, "bonds_cut_in_separation_per_nm2": 57.0, "shortest_distances_A": {"bicrystal": {"W–W": 2.42}, "bulk": {"W–W": 2.74}}, "roomiest_hole's_radius_A": {"bicrystal": 2.25, "bulk": 1.77}}, "r²SCAN_sites": {"about": "The 12 most disturbed of the boundary's unlike sites, and then the bulk's.", "columns": ["element", "height_over_the_boundary_A", "in_each_repeat", "bonds", "shortest_bond_A", "mean_bond_A", "voronoi_volume_A3", "bader_charge_e"], "rows": [["W", 0.19, 1, 12, 2.52, 2.85, 15.8, -0.11], ["W", 0.25, 1, 13, 2.7, 2.94, 17.4, 0.08], ["W", -0.97, 1, 12, 2.42, 2.86, 15.3, -0.23], ["W", 0.26, 1, 15, 2.67, 3.09, 18.7, 0.15], ["W", 1.44, 1, 12, 2.42, 2.88, 15.5, -0.22], ["W", -1.05, 1, 12, 2.6, 2.88, 16.5, -0.09], ["W", 0.63, 1, 15, 2.7, 3.15, 19.0, 0.03], ["W", 1.54, 1, 12, 2.6, 2.87, 16.2, -0.11], ["W", -1.18, 1, 13, 2.66, 2.95, 17.1, -0.04], ["W", -1.81, 1, 13, 2.66, 2.98, 17.7, 0.0], ["W", 1.71, 1, 14, 2.68, 2.98, 16.5, 0.0], ["W", 2.37, 1, 13, 2.67, 2.94, 17.2, 0.04], ["W", "bulk", null, 14, 2.74, 2.93, 15.9, 0.0]]}, "r²SCAN_other_forms": [{"repeat_in_coincidence_cells": 1, "boundary_energy_J_m2": 2.792, "excess_volume_A3_per_A2": 0.29}, {"repeat_in_coincidence_cells": 2, "boundary_energy_J_m2": 2.841, "excess_volume_A3_per_A2": 0.29}], "r²SCAN_structure": {"about": "The relaxed bicrystal, in Cartesian Å. One boundary lies at z = 13.00, and the other at about 0.", "cell": [[7.762, 0.0, 0.0], [-1.294, 6.784, 0.0], [0.0, 0.0, 25.999]], "atoms": ["W 6.56 5.89 0.19", "W 2.65 3.62 0.25", "W 6.45 1.37 0.26", "W 1.47 6.02 0.63", "W 5.30 3.74 1.44", "W 1.41 1.50 1.54", "W 3.96 6.11 1.71", "W 0.18 3.86 2.02", "W 3.99 1.61 2.37", "W -1.17 6.23 2.72", "W 2.70 4.01 2.96", "W 6.60 1.77 3.25", "W 1.42 6.33 3.56", "W 5.29 4.12 3.95", "W 1.41 1.90 4.19", "W 4.00 6.46 4.48", "W 0.13 4.24 4.78", "W 4.00 2.01 5.08", "W -1.17 6.58 5.40", "W 2.71 4.37 5.69", "W 6.59 2.14 5.99", "W 1.42 6.70 6.30", "W 5.29 4.49 6.62", "W 1.42 2.27 6.88", "W 5.29 0.05 7.21", "W 0.12 4.61 7.51", "W 4.00 2.39 7.83", "W 0.13 0.17 8.09", "W 2.72 4.75 8.44", "W 6.58 2.51 8.72", "W 2.72 0.29 9.03", "W 5.29 4.86 9.32", "W 1.42 2.64 9.54", "W 5.28 0.43 9.99", "W 0.12 4.98 10.24", "W 4.01 2.75 10.56", "W 0.14 0.52 10.71", "W 2.69 5.19 11.19", "W 6.51 2.90 11.51", "W 2.69 0.64 11.82", "W 5.28 5.23 11.95", "W 1.39 3.00 12.03", "W -0.10 0.89 13.19", "W 3.82 3.17 13.25", "W 0.02 5.42 13.26", "W 5.00 0.77 13.63", "W 1.17 3.05 14.44", "W 5.06 5.28 14.54", "W 2.51 0.67 14.71", "W 6.29 2.92 15.02", "W 2.47 5.18 15.37", "W 7.64 0.56 15.72", "W 3.77 2.78 15.96", "W -0.13 5.02 16.25", "W 5.05 0.46 16.56", "W 1.18 2.66 16.95", "W 5.05 4.89 17.19", "W 2.47 0.32 17.48", "W 6.34 2.54 17.78", "W 2.47 4.77 18.08", "W 7.64 0.20 18.40", "W 3.76 2.42 18.69", "W -0.12 4.64 18.99", "W 5.05 0.08 19.30", "W 1.17 2.30 19.62", "W 5.05 4.52 19.88", "W 1.17 6.73 20.21", "W 6.35 2.17 20.51", "W 2.47 4.39 20.83", "W 6.34 6.62 21.09", "W 3.75 2.04 21.44", "W -0.11 4.27 21.72", "W 3.75 6.49 22.03", "W 1.18 1.93 22.32", "W 5.05 4.15 22.54", "W 1.19 6.35 22.99", "W 6.35 1.80 23.24", "W 2.45 4.04 23.56", "W 6.33 6.26 23.71", "W 3.78 1.60 24.19", "W -0.04 3.89 24.51", "W 3.78 6.14 24.82", "W 1.19 1.56 24.95", "W 5.08 3.78 25.03"]}, "run_times": ["search for the boundary's low forms, on the learned potential NEP89 (in LAMMPS) and the learned potential PET-MAD, 2 runs: 323 to 354 s each on 16 vCPUs (Intel Xeon).", "r²SCAN relaxation of the bulk, in our DFT code (1 atoms): 18 s on 16 vCPUs (AMD EPYC).", "r²SCAN relaxation of one form of the boundary, with single points of it and of the perfect crystal, in our DFT code, 2 runs (84 atoms): 597 to 704 s each on 16 vCPUs (Intel Xeon 6975P-C).", "r²SCAN relaxation of one form of the boundary, with single points of it and of the perfect crystal, in our DFT code (166 atoms): 1,131 s on 32 vCPUs (AMD EPYC 9755).", "r²SCAN single points of the bicrystal and the perfect crystal, in our DFT code, 2 runs (84 atoms): 1,681 to 3,005 s each on 16 vCPUs (AMD EPYC, Intel Xeon).", "search for the weakest cut, on the learned potential PET-MAD (84 atoms): 94 s on 16 vCPUs (AMD EPYC).", "r²SCAN relaxation and single point of the cleaved cell, in our DFT code, 3 runs (47 to 84 atoms): 833 to 2,333 s each on 16 vCPUs (AMD EPYC, Intel Xeon).", "PBEsol relaxation of the bulk, in our DFT code (1 atoms): 13 s on 16 vCPUs (AMD EPYC).", "PBEsol single points of the bicrystal and the perfect crystal, in our DFT code (84 atoms): 1,891 s on 16 vCPUs (Intel Xeon).", "PBEsol single point of the cleaved cell, in our DFT code (84 atoms): 548 s on 16 vCPUs (AMD EPYC).", "RPBE relaxation of the bulk, in our DFT code (1 atoms): 14 s on 16 vCPUs (AMD EPYC).", "RPBE single points of the bicrystal and the perfect crystal, in our DFT code (84 atoms): 1,742 s on 16 vCPUs (Intel Xeon).", "RPBE single point of the cleaved cell, in our DFT code (84 atoms): 1,600 s on 16 vCPUs (Intel Xeon).", "r²SCAN single points of the bicrystal and the perfect crystal, in our DFT code (166 atoms): 1,934 s on 32 vCPUs (AMD EPYC).", "search for the perfect crystal's weakest flat cut, on the learned potential PET-MAD (47 atoms): 22 s on 8 vCPUs (Intel Xeon)."]}